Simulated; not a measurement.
{"title": "Electromigration barriers: the Al vacancy on Al3Ta(112)", "crystal": {"formula": "Al3Ta", "structure": "D022", "space group": "I4/mmm (139)", "r²SCAN conventional cell's edges in Å, and its angles": [3.835, 3.835, 8.504, 90.0, 90.0, 90.0]}, "face": "An ideal cut, bare and relaxed, with no search for a reconstruction or segregation. It has Al and Ta outermost. Of the 5 densest lattice planes that were compared, this has the lowest r²SCAN surface energy, as the mean of a cut's two sides.", "method": "Plane-wave PAW DFT, in a periodic slab of 80 atoms, 9.4 Å thick, with its lowest layers held, about 15 Å of vacuum and a dipole correction, at the perfect crystal's lattice at 0 K, with no spin–orbit coupling or zero-point energy. The learned potential PET-MAD proposed the starting structures, and gives none of the values. Structures and vibrations are r²SCAN's, without spin, with 0.25 eV of Gaussian smearing and k-points about 0.19 Å⁻¹ apart. Energies are single points on an interpolated mesh that is twice as fine, extrapolated from 0.15 eV of smearing to none, each with a search for lower electronic and magnetic states at 0.29 Å⁻¹. PBEsol and RPBE take those structures, scaled to their own volumes of the crystal. The smooth cutoff's middle is 360 eV in r²SCAN and 360 eV in the others. The vibrations of the saddle of hop 3 were run separately, in 5 minutes on an H100, and aren't among its listed runs.", "lab_check": "This method missed its lab check. The main method differed from 11 measured barriers of a metal's own adatom, on faces of Al, Cu, Ir, Rh and W, by 22% on average (9 too high), and gave no value for 1 more. Our limit for passing is 20%. Vacancies, formation energies and compounds' faces are unchecked.", "our_tests": "In r²SCAN, on pure metals, larger slabs moved 47 defects' easiest barriers on average by 5% of their mean size (0.29 eV at most, and 8 by over 10%), their formation energies by 10% (0.22 eV, and 22), and 39 activation energies by 4% (0.28 eV, and 7). Denser k-points moved barriers and activation energies by under 1% on average, and δD's prefactor by up to twofold. Compounds' faces weren't tested so. A search can miss a lower form or route. ", "about": "As this defect travels it carries 1 Al atom the other way. A migration barrier is the highest saddle of the lowest route found on which the defect advances without end, over the lowest form that has the same atoms, which needn't lie on that route. How much it carries depends on its number too, so the activation energy adds its formation energy, with atoms taken from or given to the bulk. That is an effective energy at 300 °C, with the chemical potentials that the bulk's single defects set at the exact composition. δD is its number per area in equilibrium, with its vibrations' entropy, times its diffusion coefficient and an atom's volume, on a terrace with no steps or thermal expansion. Neither δD nor the activation energy is given where it forms for under 0.15 eV in this slab, since a face with so cheap a defect wouldn't stay as it was cut. Rates are from classical harmonic transition-state theory, with the forms in equilibrium with each other, and are poor for barriers under about 0.15 eV. All methods use r²SCAN's vibrations of all the free atoms, in which any mode under 0.6 THz counts as that, but for a saddle's unstable one. Diffusion is that of a walk on the listed hops. A hop with no prefactor of its own takes that of r²SCAN's limiting one, and a form with no vibrations of its own takes the entropy of r²SCAN's lowest. The walk's count of parallel paths can be threefold off. The temperatures stand for a working chip, an accelerated test and the hottest step in making its wiring, at zero pressure. The current's force isn't calculated here. Lengths are in Å, volumes in Å³, charges in e and moments in μB. Bader charges are rough, and are left out where the program found their basins unstable. In r²SCAN the Al vacancy on (112) rests at 0 K as Ta vacancy and Ta on Al's site, which is 0.86 eV lower, and its barrier counts from there.", "search": {"about": "The potential tried hops of near atoms of either element into an empty site, and of two in a chain where one alone fell back. The defect had to stay within about 5 Å across, with at most three further misplaced atoms or empty sites, and no deeper than 1.6 Å. It sought no saddle over 7 eV. r²SCAN screened the likely hops by single points, and refined the lowest routes by climbing-image elastic bands.", "on the potential": {"forms": 15, "elastic bands": 70}, "in r²SCAN": {"single points": 11, "relaxations": 3, "elastic bands": 4}}, "supercell": [[10.0868, 5.4239, 0.0], [0.0, 10.8478, 0.0], [0.0, 0.0, 24.0]], "top layers of the clean face, in r²SCAN": {"Al": {"mean Bader charge": 0.23}, "Ta": {"mean Bader charge": -1.21}}, "forms, with energies over each method's lowest": [{"form": 1, "energy, eV": {"r²SCAN": 0.0, "PBEsol": 0.0, "RPBE": 0.0}, "in r²SCAN": {"parts": [{"part": "Ta vacancy", "site's depth under the top": 0.3, "neighbours": {"Al": "1 at 2.41, 1 at 2.77, 2 at 2.83, 1 at 2.85, 2 at 2.96, 1 at 3.01", "Ta": "1 at 2.58"}, "neighbours in the perfect cell": {"Al": "1 at 2.64, 2 at 2.73, 2 at 2.78, 2 at 2.80, 2 at 2.89"}, "neighbours' mean Bader charges": {"Al": 0.14, "Ta": -0.22}}, {"part": "Ta on Al's site", "site's depth under the top": 0.0, "neighbours": {"Ta": "1 at 2.71, 1 at 2.73", "Al": "1 at 2.74, 2 at 2.84, 1 at 2.87, 1 at 2.91, 1 at 2.96"}, "Bader charge": -0.22}], "the parts' distances from each other, from an antisite's lattice site": [2.73], "structure": {"elements, in order": "Al24Ta8Al35Ta12", "positions": [[4.2537, 2.7119, 6.5], [1.732, 1.356, 6.5], [1.732, 4.0679, 6.5], [0.6686, 10.8478, 8.7865], [3.1903, 4.0679, 8.7865], [3.1903, 12.2037, 8.7865], [4.2537, 8.1358, 6.5], [1.732, 6.7799, 6.5], [1.732, 9.4918, 6.5], [0.6686, 5.4239, 8.7865], [3.1903, 9.4918, 8.7865], [3.1903, 6.7799, 8.7865], [9.2971, 8.1358, 6.5], [6.7754, 6.7799, 6.5], [6.7754, 9.4918, 6.5], [5.712, 5.4239, 8.7865], [8.2337, 9.4918, 8.7865], [8.2337, 6.7799, 8.7865], [9.2971, 13.5597, 6.5], [6.7754, 12.2037, 6.5], [6.7754, 4.0679, 6.5], [5.712, 10.8478, 8.7865], [8.2337, 14.9156, 8.7865], [8.2337, 12.2037, 8.7865], [4.2537, 10.8478, 6.5], [0.6686, 2.7119, 8.7865], [4.2537, 5.4239, 6.5], [0.6686, 8.1358, 8.7865], [9.2971, 5.4239, 6.5], [5.712, 8.1358, 8.7865], [9.2971, 10.8478, 6.5], [5.712, 13.5597, 8.7865], [2.0956, 2.7089, 11.0768], [4.624, 12.1978, 11.0949], [4.6179, 4.0608, 11.0747], [3.5007, 10.8334, 13.3938], [1.0242, 4.0637, 13.3657], [1.3472, 13.3472], [2.5785, 12.1549, 15.7928], [2.4926, 4.0433, 15.845], [2.0974, 8.1301, 11.086], [4.6302, 6.7765, 11.0939], [4.6254, 9.4913, 11.0952], [3.5086, 5.4027, 13.3631], [1.0371, 9.4392, 13.3886], [1.0246, 6.728, 13.3659], [10.3061, 13.5176, 15.664], [2.5403, 6.6796, 15.6973], [2.5994, 9.4749, 15.7484], [7.134, 8.1332, 11.0843], [9.6559, 6.7763, 11.0838], [9.67, 9.4988, 11.0733], [8.6641, 5.4483, 13.5772], [6.0567, 9.4865, 13.4112], [6.0793, 6.7748, 13.4074], [5.0187, 8.1125, 15.8857], [7.5023, 6.7638, 15.7749], [7.5649, 9.4678, 15.7752], [7.1423, 13.5693, 11.1007], [9.666, 12.2105, 11.0807], [9.6602, 14.9291, 11.1023], [8.515, 10.878, 13.3587], [6.0288, 4.0747, 13.3393], [6.0395, 12.2135, 13.4001], [4.9967, 2.6843, 15.8963], [7.5186, 12.1112, 15.7015], [7.3859, 4.0683, 15.5892], [2.0886, 10.8443, 11.104], [3.5311, 2.6919, 13.3753], [10.1298, 8.0022, 15.5697], [2.1026, 5.4186, 11.0684], [3.5413, 8.1245, 13.3781], [10.0173, 10.7309, 15.5191], [7.1642, 5.4251, 11.1032], [8.5896, 8.1584, 13.3431], [4.9735, 5.3955, 15.5435], [7.1398, 10.8564, 11.0753], [8.5885, 13.5883, 13.433], [4.9768, 10.8261, 15.562]]}}}, {"form": 2, "energy, eV": {"r²SCAN": 0.86, "PBEsol": 0.89, "RPBE": 0.82}, "in r²SCAN": {"parts": [{"part": "Al vacancy", "site's depth under the top": 0.2}]}}, {"form": 3, "energy, eV": {"r²SCAN": 0.96, "PBEsol": 1.01, "RPBE": 0.94}, "in r²SCAN": {"parts": [{"part": "Al vacancy", "site's depth under the top": 0.0}]}}], "hops, with energies likewise": [{"hop": 1, "from form": 2, "to form": 2, "moves": ["Al goes 2.47 Å, from Al's site to Al's site"], "saddle, eV": {"r²SCAN": 1.36, "PBEsol": 1.3, "RPBE": 1.21}}, {"hop": 2, "from form": 2, "to form": 2, "moves": ["Al goes 2.75 Å, from Al's site to Al's site"], "saddle, eV": {"r²SCAN": 1.83, "PBEsol": 1.78, "RPBE": 1.7}, "r²SCAN Vineyard prefactor from form 1, THz": 15.0}, {"hop": 3, "from form": 2, "to form": 3, "moves": ["Al goes 2.96 Å, from Al's site to Al's site"], "saddle, eV": {"r²SCAN": 1.84, "PBEsol": 1.82, "RPBE": 1.68}, "r²SCAN Vineyard prefactor from form 1, THz": 6.1}, {"hop": 4, "from form": 3, "to form": 2, "moves": ["Al goes 3.03 Å, from Al's site to Al's site"], "saddle, eV": {"r²SCAN": 2.13, "PBEsol": 2.04, "RPBE": 1.91}, "r²SCAN Vineyard prefactor from form 1, THz": 13.0}], "directions": {"along [11-1]": {"the hops in one period of r²SCAN's route, each in some orientation and sense": [4, 3], "limiting hop": {"r²SCAN": 4, "PBEsol": 4, "RPBE": 4}, "migration barrier, eV": {"r²SCAN": 2.13, "PBEsol": 2.04, "RPBE": 1.91, "spread": "0.22 eV, or 11% of their mean size"}, "form 1 isn't on this route, whose barrier from its own lowest form is, in eV": {"r²SCAN": 1.28, "PBEsol": 1.15, "RPBE": 1.09}, "activation energy, with its formation, eV": {"r²SCAN": 3.38, "PBEsol": 3.2, "RPBE": 2.97, "spread": "0.41 eV, or 13% of their mean size"}, "rates": {"r²SCAN unstable mode, i THz": 4.1, "r²SCAN Vineyard prefactor from form 1, in the fixed cell, THz": 13.0, "log10 of the passages over one such saddle each way, per second, over the number of defects in the lowest form": {"100 °C": {"r²SCAN": -15.7, "PBEsol": -14.4, "RPBE": -12.7, "spread": 3.0}, "300 °C": {"r²SCAN": -5.6, "PBEsol": -4.8, "RPBE": -3.7, "spread": 1.9}, "400 °C": {"r²SCAN": -2.9, "PBEsol": -2.1, "RPBE": -1.2, "spread": 1.7}}}, "log10 of the defect's own diffusion coefficient at 300 °C, in cm²/s": {"r²SCAN": -20.2, "PBEsol": -19.4, "RPBE": -18.3}, "log10 of δD, in cm³/s": {"100 °C": {"r²SCAN": -54.4, "PBEsol": -52.1, "RPBE": -48.9, "spread": 5.5}, "300 °C": {"r²SCAN": -38.5, "PBEsol": -37.0, "RPBE": -34.9, "spread": 3.6}, "400 °C": {"r²SCAN": -34.1, "PBEsol": -32.8, "RPBE": -31.0, "spread": 3.1}}, "limiting saddle, in r²SCAN": {"moving atoms": [{"element": "Al", "off the straight line": 0.26, "neighbours": {"Ta": "1 at 2.56, 1 at 2.76", "Al": "1 at 2.58, 1 at 3.15"}}], "structure": {"elements, in order": "Al24Ta8Al35Ta12", "positions": [[4.2537, 2.7119, 6.5], [1.732, 1.356, 6.5], [1.732, 4.0679, 6.5], [0.6686, 10.8478, 8.7865], [3.1903, 4.0679, 8.7865], [3.1903, 12.2037, 8.7865], [4.2537, 8.1358, 6.5], [1.732, 6.7799, 6.5], [1.732, 9.4918, 6.5], [0.6686, 5.4239, 8.7865], [3.1903, 9.4918, 8.7865], [3.1903, 6.7799, 8.7865], [9.2971, 8.1358, 6.5], [6.7754, 6.7799, 6.5], [6.7754, 9.4918, 6.5], [5.712, 5.4239, 8.7865], [8.2337, 9.4918, 8.7865], [8.2337, 6.7799, 8.7865], [9.2971, 13.5597, 6.5], [6.7754, 12.2037, 6.5], [6.7754, 4.0679, 6.5], [5.712, 10.8478, 8.7865], [8.2337, 14.9156, 8.7865], [8.2337, 12.2037, 8.7865], [4.2537, 10.8478, 6.5], [0.6686, 2.7119, 8.7865], [4.2537, 5.4239, 6.5], [0.6686, 8.1358, 8.7865], [9.2971, 5.4239, 6.5], [5.712, 8.1358, 8.7865], [9.2971, 10.8478, 6.5], [5.712, 13.5597, 8.7865], [2.0843, 2.7054, 11.0991], [4.6208, 12.2005, 11.0881], [4.627, 4.0705, 11.0935], [3.4854, 10.8419, 13.366], [0.9995, 4.0388, 13.4084], [0.9932, 1.3495, 13.4407], [2.4966, 12.1446, 15.6757], [2.5027, 4.0692, 15.6871], [2.0884, 8.1285, 11.0883], [4.638, 6.7711, 11.1209], [4.611, 9.4923, 11.0731], [3.5063, 5.4169, 13.3688], [1.0246, 9.4663, 13.3723], [0.9965, 6.7592, 13.3983], [10.0427, 13.4427, 15.9006], [2.4561, 6.6782, 15.6626], [2.5352, 9.4998, 15.6881], [7.1181, 8.1384, 11.0855], [9.6691, 6.778, 11.0981], [9.664, 9.4994, 11.0834], [8.547, 5.4726, 13.4454], [6.0341, 9.488, 13.3524], [6.0971, 6.801, 13.5203], [4.9539, 8.125, 15.879], [8.7222, 7.3791, 15.952], [7.4158, 9.5775, 15.6166], [7.1363, 13.5678, 11.1025], [9.6628, 12.2095, 11.0883], [9.658, 14.9289, 11.0944], [8.549, 10.8566, 13.3582], [6.0605, 4.0851, 13.4164], [6.0499, 12.2152, 13.3864], [5.0256, 2.7008, 15.8759], [7.5401, 12.1765, 15.6683], [7.5348, 4.244, 15.7104], [2.1003, 10.8415, 11.0647], [3.5411, 2.7077, 13.3825], [10.1089, 5.2532, 15.5933], [2.1004, 5.4179, 11.0754], [3.5256, 8.1232, 13.3666], [9.978, 10.7522, 15.5791], [7.1523, 5.4288, 11.0922], [8.5781, 8.1735, 13.3077], [4.9305, 5.4018, 15.5957], [7.1397, 10.8562, 11.0625], [8.5813, 13.5766, 13.4029], [4.9616, 10.8411, 15.5512]]}}}, "across [11-1]": {"the hops in one period of r²SCAN's route, each in some orientation and sense": [2, 1], "limiting hop": {"r²SCAN": 2, "PBEsol": 2, "RPBE": 3}, "migration barrier, eV": {"r²SCAN": 1.83, "PBEsol": 1.78, "RPBE": 1.68, "spread": "0.14 eV, or 8% of their mean size"}, "form 1 isn't on this route, whose barrier from its own lowest form is, in eV": {"r²SCAN": 0.97, "PBEsol": 0.89, "RPBE": 0.88}, "each method's limiting saddle over the plain Al vacancy on (112), eV": {"r²SCAN": 0.97, "PBEsol": 0.89, "RPBE": 0.86}, "activation energy, with its formation, eV": {"r²SCAN": 3.07, "PBEsol": 2.95, "RPBE": 2.74, "spread": "0.34 eV, or 11% of their mean size"}, "rates": {"r²SCAN unstable mode, i THz": 4.0, "r²SCAN Vineyard prefactor from form 1, in the fixed cell, THz": 15.0, "prefactor in a method with another limiting hop or lowest form, from r²SCAN's vibrations of those, as used, THz": {"RPBE": 6.1}, "log10 of the passages over one such saddle each way, per second, over the number of defects in the lowest form": {"100 °C": {"r²SCAN": -11.5, "PBEsol": -10.9, "RPBE": -10.0, "spread": 1.5}, "300 °C": {"r²SCAN": -2.9, "PBEsol": -2.5, "RPBE": -2.0, "spread": 0.9}, "400 °C": {"r²SCAN": -0.5, "PBEsol": -0.1, "RPBE": 0.2, "spread": 0.7}}}, "log10 of the defect's own diffusion coefficient at 300 °C, in cm²/s": {"r²SCAN": -17.7, "PBEsol": -17.3, "RPBE": -16.5}, "log10 of δD, in cm³/s": {"100 °C": {"r²SCAN": -50.4, "PBEsol": -48.7, "RPBE": -46.1, "spread": 4.3}, "300 °C": {"r²SCAN": -35.9, "PBEsol": -34.8, "RPBE": -33.1, "spread": 2.8}, "400 °C": {"r²SCAN": -31.9, "PBEsol": -31.0, "RPBE": -29.5, "spread": 2.4}}, "limiting saddle, in r²SCAN": {"moving atoms": [{"element": "Al", "off the straight line": 0.29, "neighbours": {"Al": "1 at 2.60, 2 at 2.81, 1 at 2.95", "Ta": "1 at 2.68"}}], "structure": {"elements, in order": "Al24Ta8Al35Ta12", "positions": [[4.2537, 2.7119, 6.5], [1.732, 1.356, 6.5], [1.732, 4.0679, 6.5], [0.6686, 10.8478, 8.7865], [3.1903, 4.0679, 8.7865], [3.1903, 12.2037, 8.7865], [4.2537, 8.1358, 6.5], [1.732, 6.7799, 6.5], [1.732, 9.4918, 6.5], [0.6686, 5.4239, 8.7865], [3.1903, 9.4918, 8.7865], [3.1903, 6.7799, 8.7865], [9.2971, 8.1358, 6.5], [6.7754, 6.7799, 6.5], [6.7754, 9.4918, 6.5], [5.712, 5.4239, 8.7865], [8.2337, 9.4918, 8.7865], [8.2337, 6.7799, 8.7865], [9.2971, 13.5597, 6.5], [6.7754, 12.2037, 6.5], [6.7754, 4.0679, 6.5], [5.712, 10.8478, 8.7865], [8.2337, 14.9156, 8.7865], [8.2337, 12.2037, 8.7865], [4.2537, 10.8478, 6.5], [0.6686, 2.7119, 8.7865], [4.2537, 5.4239, 6.5], [0.6686, 8.1358, 8.7865], [9.2971, 5.4239, 6.5], [5.712, 8.1358, 8.7865], [9.2971, 10.8478, 6.5], [5.712, 13.5597, 8.7865], [2.0739, 2.712, 11.0877], [4.6272, 12.1994, 11.0794], [4.6272, 4.0722, 11.0794], [3.4764, 10.8627, 13.4009], [1.0203, 4.0592, 13.4443], [1.0203, 1.3646, 13.4443], [9.7244, 8.1358, 16.0198], [2.2049, 2.7119, 15.6048], [2.0893, 8.1358, 11.096], [4.615, 6.7755, 11.0912], [4.615, 9.496, 11.0912], [3.4765, 5.4089, 13.4008], [1.0078, 9.497, 13.4014], [1.0078, 6.7747, 13.4014], [10.0909, 13.5597, 15.8526], [2.4786, 6.6521, 15.6842], [2.4786, 9.6196, 15.6843], [7.1255, 8.1358, 11.0943], [9.6658, 6.7798, 11.1014], [9.6658, 9.4919, 11.1014], [8.5469, 5.4311, 13.3736], [6.034, 9.4853, 13.3973], [6.034, 6.7864, 13.3973], [4.9399, 8.1358, 15.8808], [7.4711, 6.7072, 15.6908], [7.4711, 9.5644, 15.6908], [7.1343, 13.5597, 11.0967], [9.6658, 12.1982, 11.0921], [9.6659, 14.9212, 11.0921], [8.5469, 10.8405, 13.3736], [6.0602, 4.0845, 13.3806], [6.0601, 12.1872, 13.3806], [5.1484, 2.7119, 15.7501], [7.5749, 12.1522, 15.6986], [7.5749, 4.1194, 15.6987], [2.1005, 10.8532, 11.0815], [3.5819, 2.7119, 13.3109], [10.0119, 5.4527, 15.5817], [2.1005, 5.4185, 11.0815], [3.5194, 8.1358, 13.3783], [10.0119, 10.819, 15.5817], [7.1462, 5.426, 11.0708], [8.5589, 8.1358, 13.3752], [4.9591, 5.4263, 15.5681], [7.1461, 10.8456, 11.0708], [8.5882, 13.5597, 13.3906], [4.9592, 10.8453, 15.5681]]}}}}, "for reference, copper's vacancy on (111), calculated alike": {"migration barrier, eV": {"r²SCAN": 0.74, "PBEsol": 0.75, "RPBE": 0.63}, "activation energy, with its formation, eV": {"r²SCAN": 1.61, "PBEsol": 1.68, "RPBE": 1.35}}, "run_times": ["r²SCAN relaxation of the crystal, and its stresses in each functional, in the DFT code (4 atoms): 84 s on 16 vCPUs (AMD EPYC).", "r²SCAN relaxation of the clean face in the DFT code (20 atoms): 21 s on 16 vCPUs (AMD EPYC).", "r²SCAN relaxation (80 atoms): 11 s on one H100.", "r²SCAN single point, with a search for lower electronic states, in the DFT code (80 atoms): 20 s on one H100.", "PBEsol single point, with a search for lower electronic states, in the DFT code (80 atoms): 14 s on one H100.", "RPBE single point, with a search for lower electronic states, in the DFT code (80 atoms): 16 s on one H100.", "r²SCAN vibrations in the DFT code (80 atoms): 50 s on one H100.", "search for forms and paths on a learned potential, 2 runs (79 atoms): 407 to 524 s each on 16 vCPUs (AMD EPYC).", "r²SCAN single points on proposed structures in the DFT code, 2 runs (79 atoms): 118 to 136 s each on 16 vCPUs (AMD EPYC).", "r²SCAN relaxation, 4 runs (79 atoms): 49 to 105 s each on 16 vCPUs (AMD EPYC, Intel Xeon).", "r²SCAN climbing-image elastic band in the DFT code, 4 runs (79 atoms): 264 to 654 s each on 16 vCPUs (AMD EPYC, Intel Xeon).", "r²SCAN single point, with a search for lower electronic states, in the DFT code, 7 runs (79 atoms): 276 to 1,316 s each on 16 vCPUs (AMD EPYC, AMD EPYC 9755, Intel Xeon, Intel Xeon 6975P-C, Intel Xeon Platinum 8488C).", "PBEsol single point, with a search for lower electronic states, in the DFT code, 7 runs (79 atoms): 103 to 262 s each on 16 vCPUs (AMD EPYC, AMD EPYC 9755, Intel Xeon, Intel Xeon 6975P-C).", "RPBE single point, with a search for lower electronic states, in the DFT code, 7 runs (79 atoms): 123 to 445 s each on 16 vCPUs (AMD EPYC, AMD EPYC 9755, Intel Xeon, Intel Xeon 6975P-C).", "r²SCAN vibrations, for some of the atoms, in the DFT code, 4 runs (79 atoms): 2,059 to 7,752 s each on 16 vCPUs (AMD EPYC 9755, AMD EPYC 9R45, Intel Xeon, Intel Xeon 6975P-C).", "r²SCAN vibrations, for some of the atoms, in the DFT code, 4 runs (79 atoms): 90 to 104 s each on one H100.", "r²SCAN single points on proposed structures in the DFT code (79 atoms): 8 s on one H100."]}